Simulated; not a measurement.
{"formula": "ScPt2Cu", "space_group": "Pmmm", "property": "orbital make-up of the electronic states", "method": {"name": "r²SCAN, with Löwdin's projections of the states", "program": "our DFT code", "known_error": "In our tests on 61 crystals, our DFT code and VASP agreed within 0.05 eV on a centre and 1 point on a share nine times in ten, but another choice of orbitals often changes a share by 10 to 60% of itself, and typically moves a centre by 0.1 eV, or by 0.3 for an early metal's d and 0.7 for a metal's p."}, "notes": ["Our DFT code projects the states on free atoms' orbitals, made orthogonal by Löwdin's method, and our own script averages over energy, so counts and shares are approximate.", "A shell's centre is the mean energy of the middle 80% of its filled states, over all its element's atoms, and its marks are the means around their 10% and 90% points. Its count includes its share of the bonds, so a formally empty shell has one too.", "Energies are from the Fermi level, and states are counted down to −12 eV, or −17 for Sc 3d. A shell may have gaps between its marks, so its centre is a mean and needn't be a level. Weight in a distant band can pull a mark far out, and the centre too.", "Densities of states are of both spins, and are converged to about 5%, except beside narrow peaks and in dips. Those at the Fermi level are averaged over about 0.1 eV, so beside a steep edge they take in its tail.", "The rest of the states lies in shells that aren't named, such as most elements' outer s, or in no orbital, as between the atoms. Most metals' empty p shells aren't projected on, so their neighbours' counts and shares take in part of that weight.", "The d shell of Sc is wide enough to take in part of the neighbours' states, so its weight in the filled states and at the Fermi level can be too high.", "These states are calculated without spin–orbit coupling, which would split Pt 5d."], "values": {"filled_shells": {"Sc 3d": {"electrons_per_atom": 1.9, "centre_eV": -2.86, "lower_mark_eV": -5.3, "upper_mark_eV": -0.5}, "Pt 5d": {"electrons_per_atom": 9.0, "centre_eV": -3.39, "lower_mark_eV": -5.2, "upper_mark_eV": -1.4}, "Cu 3d": {"electrons_per_atom": 9.8, "centre_eV": -2.29, "lower_mark_eV": -4.2, "upper_mark_eV": -1.2}}, "states_at_the_fermi_level_per_eV_per_atom": 0.27, "mean_states_per_eV_per_atom_in_ranges_from_the_fermi_level": {"−1.5 to 0 eV": 0.86, "−0.3 to 0 eV": 0.32, "0 to 0.3 eV": 0.25, "0 to 1.5 eV": 0.29}, "shares_at_the_fermi_level_percent": {"Pt 5d": 33, "Sc 3d": 25, "Cu 3d": 7, "the rest": 35}, "states_at_the_fermi_level_per_eV_per_atom_of_its_element": {"Sc 3d": 0.28, "Pt 5d": 0.18, "Cu 3d": 0.078}}, "structure": {"cell": {"a": 2.992, "b": 3.588, "c": 5.696}, "sites": [["Sc", "1a", 0, 0, 0], ["Pt", "2t", 0.5, 0.5, 0.2626], ["Cu", "1c", 0, 0, 0.5]], "relaxed_in": "r²SCAN", "starting_structure": "a calculated one from the Alexandria database"}, "ground_state": {"method": "r²SCAN", "program": "our DFT code", "energy_above_hull_meV_per_atom": 81, "magnetic_order": "none"}, "notes_on_the_results": {"notes": ["Within 1.5 eV of the Fermi level the density of states, per eV and atom and averaged over about 0.1 eV, is highest (2.02) at the lower end of that range. Within 1.5 eV of the Fermi level it is lowest (0.24) at +0.65 eV.", "The remaining notes are on the crystal's structure and ground state.", "The crystal lies 81 meV per atom above another structure of this formula, one from OQMD in space group P4/mmm."]}, "run_times": {"this_property": ["Our DFT code, r²SCAN single point with density of states (4 atoms, 720 k-points, 4,752-point k-mesh for the density of states): 23 s on 4 vCPUs (AMD EPYC)."]}}